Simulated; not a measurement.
{"formula": "PdCu6Au", "space_group": "P4/mmm", "property": "plasma frequency and Fermi velocity", "method": {"name": "r²SCAN", "program": "The DFT code and BoltzTraP2 26.3.1", "known_error": "In our tests on 28 metals, its plasma frequencies missed the measured ones by 13% in the median and were mostly too high, most of all in the magnets Fe and FeSn, at 1.7 and 2.6 times the measured."}, "notes": ["BoltzTraP2 interpolated the bands from 476 irreducible k-points. The sums over the Fermi surface are at 300 K, without spin–orbit coupling. The plasma frequency is Drude's, unscreened. All electrons are taken to have one mean free path λ, which isn't calculated. Correlations that make electrons heavier are left out."], "structure": {"cell": {"a": 3.706, "c": 7.388}, "sites": [["Pd", "1a", 0, 0, 0], ["Cu", "1c", 0.5, 0.5, 0], ["Cu", "1d", 0.5, 0.5, 0.5], ["Cu", "4i", 0, 0.5, 0.2451], ["Au", "1b", 0, 0, 0.5]], "relaxed_in": "r²SCAN", "starting_structure": "a calculated one from the Alexandria database"}, "values": {"plasma_frequency_eV": 6.49, "rms_fermi_velocity_1e5_m_per_s": 9.25, "resistivity_times_mean_free_path_1e-16_ohm_m2": 11.4, "lowest_plasma_frequency_eV": 6.36, "highest_plasma_frequency_eV": 6.55, "resistivity_times_mean_free_path_along_best_axis_1e-16_ohm_m2": 11.2, "resistivity_times_mean_free_path_along_worst_axis_1e-16_ohm_m2": 11.9}, "ground_state": {"method": "r²SCAN", "program": "dft", "energy_above_hull_meV_per_atom": 0, "magnetic_order": "none"}, "notes_on_the_results": {"notes": ["The plasma frequency is 6.55 eV in the ab plane and 6.36 along c, with a root mean square of 6.49. On their own k-mesh, these sums have 0.24 states per eV and atom at the Fermi level.", "The resistivity times λ is 11.2 × 10⁻¹⁶ Ω m² in the ab plane and 11.9 along c, with a harmonic mean of 11.4."]}, "run_times": {"this_property": ["r²SCAN single point with band energies, 2 runs (8 atoms, 432 k-points): 17 s (bands at 90 k-points) and 27 s (bands at 195 k-points) on 4 vCPUs (AMD EPYC).", "r²SCAN single point with band energies, 3 runs (8 atoms, 432 k-points): from 11 s (bands at 476 k-points) to 14 s (bands at 320 k-points) on 16 vCPUs (AMD EPYC), summing to 37 s.", "BoltzTraP2, band interpolation and Boltzmann transport, 3 runs (8 atoms, 7 bands): from 10 s (90 irreducible k-points) to 16 s (476 irreducible k-points) on 4 vCPUs (AMD EPYC), summing to 41 s.", "Together these used 16 vCPU-minutes."]}}